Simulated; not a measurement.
{"formula": "Sc4AgAu2Zn", "space_group": "R-3m", "property": "plasma frequency and Fermi velocity", "method": {"name": "r²SCAN", "program": "The DFT code and BoltzTraP2 26.3.1", "known_error": "In our tests on 28 metals, its plasma frequencies missed the measured ones by 13% in the median and were mostly too high, most of all in the magnets Fe and FeSn, at 1.7 and 2.6 times the measured."}, "notes": ["BoltzTraP2 interpolated the bands from 396 irreducible k-points. The sums over the Fermi surface are at 300 K, without spin–orbit coupling. The plasma frequency is Drude's, unscreened. All electrons are taken to have one mean free path λ, which isn't calculated. Correlations that make electrons heavier are left out."], "structure": {"cell": {"a": 4.772, "c": 23.418}, "sites": [["Sc", "6c", 0, 0, 0.126], ["Sc", "6c", 0, 0, 0.3762], ["Ag", "3a", 0, 0, 0], ["Au", "6c", 0, 0, 0.2483], ["Zn", "3b", 0, 0, 0.5]], "relaxed_in": "r²SCAN", "starting_structure": "a calculated one from the Alexandria database"}, "values": {"plasma_frequency_eV": 4.19, "rms_fermi_velocity_1e5_m_per_s": 4.61, "resistivity_times_mean_free_path_1e-16_ohm_m2": 13.6, "lowest_plasma_frequency_eV": 4.04, "highest_plasma_frequency_eV": 4.26, "resistivity_times_mean_free_path_along_best_axis_1e-16_ohm_m2": 13.2, "resistivity_times_mean_free_path_along_worst_axis_1e-16_ohm_m2": 14.4}, "ground_state": {"method": "r²SCAN", "program": "dft", "energy_above_hull_meV_per_atom": 13, "magnetic_order": "none"}, "notes_on_the_results": {"notes": ["The plasma frequency is 4.26 eV in the ab plane and 4.04 along c, with a root mean square of 4.19. On their own k-mesh, these sums have 0.61 states per eV and atom at the Fermi level.", "The resistivity times λ is 13.2 × 10⁻¹⁶ Ω m² in the ab plane and 14.4 along c, with a harmonic mean of 13.6."]}, "run_times": {"this_property": ["r²SCAN single point with band energies, 2 runs (8 atoms, 256 k-points): 16 s (bands at 58 k-points) and 26 s (bands at 144 k-points) on 4 vCPUs (AMD EPYC).", "r²SCAN single point with band energies, 3 runs (8 atoms, 256 k-points): from 11 s to 13 s (both of those: bands at 320 k-points) on 16 vCPUs (AMD EPYC), summing to 35 s.", "BoltzTraP2, band interpolation and Boltzmann transport, 3 runs (8 atoms, 5 bands): from 5 s (58 irreducible k-points) to 5 s (396 irreducible k-points) on 4 vCPUs (AMD EPYC), summing to 15 s.", "Together these used 13 vCPU-minutes."]}}